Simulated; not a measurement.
{"formula": "Co2Ta9S6", "space_group": "P-62m", "property": "magnetic ground state among collinear orders", "method": {"name": "r²SCAN", "program": "dft", "known_error": "On metals of V to Ni other than oxides and halides in our tests, it told rightly whether a magnet has a net moment or is an antiferromagnet in 82 of 96, made strong magnets' net moments 14% too large on average, and gave moments to 13 of 22 that have no magnetic order. Its competing phases and elements may have used any of our builds. Put on one zero, their energies agreed within 0.13 meV per atom in nine of ten, but about one magnetic run in fifty ended in another state."}, "notes": ["The moments are spins alone, and a site's is that within a sphere whose radius is about 0.4 of its atom's shortest bond.", "The values with spin–orbit coupling rest on a further run, with no atom moved and the spins started along c. All the others leave it out.", "Plain r²SCAN's moments in the antiferromagnetic metals that we tested were about right where the measured ones are large, but 1 to 2 μB too high where those are about 2 μB or less. Plain r²SCAN also gives moments, small or large, to many metals that have no magnetic order."], "caution": "Some of these results are doubtful; see the notes after them.", "structure": {"cell": {"a": 10.294, "c": 6.602}, "sites": [["Co", "4h", "1/3", "2/3", 0.2244], ["Ta", "6i", 0.4566, 0, 0.2513], ["Ta", "6j", 0.1927, 0.7387, 0], ["Ta", "6k", 0.2102, 0.7398, 0.5], ["S", "3f", 0.2737, 0, 0], ["S", "3g", 0.2741, 0, 0.5], ["S", "6i", 0.703, 0, 0.2602]], "relaxed_in": "r²SCAN", "starting_structure": "a measured one from the Crystallography Open Database"}, "values": {"magnetic_order": "antiferromagnetic", "kind_of_order_is_decided_in_this_method": true, "net_moment_μB_per_formula_unit": 0.0, "site_moments_μB": {"Co": [0.74, -0.74]}, "with_spin_orbit": {"sizes_of_spin_moments_μB": {"Co": 0.75}}, "without_it_on_the_same_k_points": {"sizes_of_spin_moments_μB": {"Co": 0.74}}, "list_of_orders": [{"order": "the ground state's order (spins opposed in all of the Co–Co pairs at 2.89 Å, all at 3.69 Å and all at 5.95 Å)", "energy_meV_per_magnetic_atom": -10.1}, {"order": "spins opposed in all of the Co–Co pairs at 2.89 Å, all at 3.69 Å and 2/3 at 5.95 Å (0.6 μB on Co)", "energy_meV_per_magnetic_atom": -9.1}, {"order": "spins opposed in all of the Co–Co pairs at 2.89 Å, all at 3.69 Å and 1/3 at 5.95 Å (0.5 μB on Co)", "energy_meV_per_magnetic_atom": -6.8}, {"order": "spins opposed in all of the Co–Co pairs at 2.89 Å, all at 3.69 Å and none at 5.95 Å (0.5 μB on Co)", "energy_meV_per_magnetic_atom": -4.5}, {"order": "no moments", "energy_meV_per_magnetic_atom": 0}]}, "ground_state": {"method": "r²SCAN", "program": "dft", "energy_above_hull_meV_per_atom": 0}, "notes_on_the_results": {"notes": ["By their coarse meshes of k-points, the list's energies can be several meV off.", "Spins are opposed in all of the Co–Co pairs at 2.96 Å and in all at 3.64 Å.", "This is the lowest state found from 24 collinear starts. The list's distances and energies, per Co, are from rougher runs with fewer k-points, on the structure relaxed from parallel spins. With the two compared states relaxed and with the full k-points, this state lies 15.6 meV per Co below the state without moments. The list leaves out further states, from −4.5 up."]}}